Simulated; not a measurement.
{"material": "amorphous SiO₂/largely crystalline HfO₂ with an oxide layer of 75% P and 25% Sr", "family": "dipole layers between amorphous silica and largely crystalline hafnia", "design": {"dopant": "Sr", "codopant": "P", "share": 75}, "added_cations_1e14_per_cm2": {"P": 5.44, "Sr": 1.81}, "method": "Learned potentials made this structure. NEP89 quenched the two films, and PET-MAD relaxed them, and then, with every mass set to 25 u, melted the middle of the stack at 5000 K, held it at 3200 K for 4.5 ps, cooled it to 1400 K in 9 ps and then to 100 K, and relaxed it. r²SCAN at 500 eV (PAW, Γ point, dipole correction) then relaxed it for up to 12 steps, towards 0.12 eV/Å. Atoms tagged 0 stayed where the potentials put them, and those tagged 2 moved as one body. The undoped stacks' and crystalline oxides' values were calculated beforehand in the DFT code, with the same PAW files. A threshold shift is the vacuum step of a blank, which is the same stack with a layer of HfO₂, less this stack's. In trials with P alone, no chain of bonds joined the silica to the hafnia in 3 of 16 cells. The shift of such a cell is that of two separate faces with the oxide between them, and not of a bonded gate stack.", "check_against_measurements": "This method missed its check: for six elements, differences between mean shifts were 0.32 V off, where 0.25 was allowed and predicting no change gives 0.44. That supports a large change's direction, and not its size. The other quantities are unchecked. No measured shift was compared for P. Measured with Sr alone, in other stacks: the most negative of five caps of unknown dose (Kirsch et al., Applied Physics Letters, 2008), whose shifts were 0.25 to 0.6 V in size (Sivasubramani et al., VLSI Symposium 2007).", "limits": "There is no silicon channel, gate metal or fixed charge, and the layer was put at the interface by hand. The potentials have no explicit long-range electrostatics. PET-MAD's energies favour large dipoles more than r²SCAN's do, so it probably exaggerates differences between layers. The slab's free faces can set its gap. The melt's height is fixed by an assumed volume for each oxide, which the added thickness mostly repeats.", "note": "This is one small glass. Its step scatters from glass to glass by 0.6 to 1.2 V, depending on the layer, so only the mean of many is a prediction. A state's shares are as the DFT code divides it among the atoms, and another division would give other shares.", "zero_of_the_shifts": "The blank only adds HfO₂ to HfO₂, which should shift nothing, yet its vacuum step lies 0.26 ± 0.05 V from that of the stack with no layer, for an unknown cause. So the zero of these shifts is unsure by about that much, and those from the blank were mostly more negative than the measured ones.", "threshold_shift_of_all_cells_V": {"mean": -0.526, "standard_error": 0.096, "cells": 126, "mean_from_the_stack_with_no_layer": -0.262}, "r2SCAN": {"vacuum_step_hafnia_less_silica_eV": -1.58, "slab_gap_eV": 3.565, "highest_filled_state_shares": {"O": 0.95, "Si": 0.04, "Hf": 0.0, "Sr": 0.01, "P": 0.0}, "lowest_empty_state_shares": {"O": 0.4, "Si": 0.0, "Hf": 0.6, "Sr": 0.0, "P": 0.0}, "threshold_shift_V": -0.097, "largest_force_left_eV_per_angstrom": 0.106, "dopants": {"P": {"effective_coordination_number": 3.91, "oxygen_bond_angstrom": 1.536, "share_of_its_oxygens_on_Si": 0.3, "share_of_its_oxygens_on_Hf": 0.48}, "Sr": {"effective_coordination_number": 3.86, "oxygen_bond_angstrom": 2.466, "share_of_its_oxygens_on_Si": 0.4, "share_of_its_oxygens_on_Hf": 0.2}}, "Si_O_Si_bridges": 42, "oxygens_on_one_Si": 12, "O_O_bonds": 0}, "structure_from_the_learned_potentials": {"cell_angstrom": [10.5, 10.5, 30.0], "elements": "O O O O Si O O Si Si Si O O Si O O O O Si Si O O O O O Si Si O Si O O O O O Si Si Si O Si Si Si Si O O O O O O Si O O O O O O O O O O Si Si Si O O Si O O Si O O O Si O O O Hf O O Hf O O O Hf O O Hf O Hf Hf O O O O Hf Hf Hf O O O Hf Hf O O O O O O O Hf Hf Hf Hf O O Hf Hf O O O O Hf O O Hf Hf O Hf O Hf O O O Hf O O O O O O Hf O O O O O O O O O O Sr P O P P P O O O O O O O P Sr O O O P O", "tags": "0100101111100111011011101001101010000000011100100110101000010000011011102121121212222122211211122112222222111111122211111211211212121212222212111111111111111111111111111", "positions_angstrom": [[6.782, 2.084, 7.428], [0.57, 8.129, 12.817], [2.41, 1.189, 8.225], [6.141, 0.869, 5.188], [1.695, 8.275, 13.872], [6.708, 7.78, 6.457], [8.719, 8.684, 10.725], [0.908, 2.48, 11.251], [0.09, 5.134, 9.732], [8.275, 10.134, 11.345], [2.267, 3.16, 11.867], [4.824, 8.987, 5.309], [7.979, 6.825, 6.875], [4.834, 2.02, 11.881], [4.654, 6.053, 9.913], [9.272, 6.034, 10.303], [10.348, 5.186, 8.11], [2.533, 0.351, 9.634], [8.459, 7.361, 9.81], [9.706, 1.882, 7.831], [1.426, 1.13, 10.539], [3.449, 9.424, 16.21], [0.021, 3.527, 10.373], [5.014, 4.557, 7.625], [5.355, 0.802, 10.92], [10.426, 5.354, 6.495], [1.465, 5.712, 6.043], [4.49, 7.44, 13.418], [2.117, 9.342, 9.266], [2.702, 5.34, 8.321], [1.323, 5.73, 10.481], [10.083, 3.88, 5.938], [5.296, 6.137, 14.048], [9.359, 0.531, 8.665], [7.016, 2.098, 5.815], [4.957, 0.007, 5.916], [5.346, 5.989, 5.367], [6.513, 0.741, 8.285], [1.21, 9.049, 7.949], [5.143, 7.518, 5.976], [9.977, 2.309, 6.284], [6.598, 10.352, 11.406], [0.134, 1.998, 12.642], [2.917, 7.178, 13.428], [9.336, 6.486, 5.999], [7.905, 10.429, 8.304], [3.947, 0.151, 10.415], [2.366, 6.455, 7.194], [0.948, 1.643, 5.949], [10.106, 3.997, 14.07], [6.015, 1.452, 9.618], [7.331, 5.355, 7.064], [1.314, 7.67, 15.339], [8.602, 1.874, 5.475], [4.006, 3.614, 9.948], [1.222, 7.476, 7.739], [6.362, 3.542, 5.415], [3.753, 7.246, 6.84], [2.174, 0.802, 6.629], [5.752, 6.565, 10.938], [5.979, 4.816, 6.345], [10.334, 9.829, 8.224], [5.356, 10.391, 7.514], [4.13, 4.898, 8.942], [1.809, 9.721, 6.601], [5.081, 7.632, 11.933], [3.84, 3.262, 11.519], [3.577, 0.885, 5.809], [9.107, 0.682, 10.328], [6.434, 5.397, 11.939], [8.827, 10.488, 14.541], [8.545, 7.534, 8.194], [7.632, 5.625, 22.985], [9.319, 1.916, 21.156], [2.38, 6.744, 23.282], [8.799, 7.798, 16.631], [1.423, 3.826, 16.892], [9.382, 1.492, 23.283], [7.668, 9.671, 19.135], [7.63, 8.151, 22.793], [5.757, 4.087, 20.683], [4.13, 4.16, 24.382], [4.122, 2.903, 22.799], [5.88, 8.116, 24.745], [2.38, 1.495, 23.283], [3.328, 9.401, 19.594], [5.882, 6.742, 23.277], [4.129, 9.409, 24.38], [2.383, 5.31, 24.812], [3.362, 3.405, 15.309], [9.593, 10.201, 17.712], [0.627, 8.15, 22.796], [7.553, 8.27, 20.602], [1.885, 5.127, 18.388], [4.133, 2.857, 20.577], [5.883, 5.308, 24.805], [0.628, 2.901, 22.801], [5.49, 10.178, 17.693], [3.434, 0.002, 17.934], [5.881, 1.493, 23.282], [9.381, 2.865, 24.753], [2.378, 8.117, 24.751], [5.88, 0.057, 24.808], [2.381, 0.059, 24.809], [4.13, 0.378, 22.99], [7.63, 2.9, 22.798], [7.243, 1.983, 18.959], [7.222, 8.816, 17.235], [7.575, 2.934, 20.65], [0.605, 2.643, 20.625], [4.217, 8.055, 20.653], [0.913, 6.941, 18.653], [0.621, 4.332, 19.731], [0.63, 9.406, 24.38], [7.631, 9.405, 24.378], [9.381, 0.055, 24.81], [5.575, 7.526, 16.765], [1.396, 9.779, 17.859], [6.034, 6.847, 21.133], [6.116, 0.458, 19.471], [5.802, 9.372, 20.829], [7.631, 0.376, 22.991], [0.057, 8.591, 16.53], [6.485, 5.544, 19.501], [9.38, 8.114, 24.748], [0.628, 7.707, 20.455], [4.626, 6.862, 19.004], [7.632, 4.159, 24.378], [5.883, 1.628, 21.194], [9.38, 5.308, 24.807], [4.315, 1.515, 19.067], [0.631, 4.157, 24.385], [2.387, 1.901, 21.166], [5.879, 2.868, 24.75], [2.425, 7.067, 21.135], [0.631, 0.374, 22.99], [0.633, 5.623, 22.991], [2.379, 2.867, 24.755], [9.382, 6.742, 23.278], [4.122, 8.153, 22.796], [3.269, 4.241, 19.46], [4.13, 5.627, 22.99], [8.148, 4.6, 19.822], [9.33, 7.185, 21.093], [3.376, 6.076, 17.036], [6.884, 7.141, 10.03], [5.684, 5.16, 17.619], [4.865, 8.767, 14.264], [7.355, 7.269, 18.891], [0.67, 5.803, 12.685], [0.224, 10.432, 18.683], [10.191, 9.796, 15.035], [10.351, 2.54, 14.087], [2.2, 2.805, 16.028], [3.865, 9.865, 14.816], [9.184, 1.666, 14.628], [4.509, 0.694, 14.717], [4.284, 4.452, 12.568], [0.097, 9.6, 19.992], [8.622, 10.272, 12.925], [7.612, 10.128, 15.56], [0.557, 1.371, 19.015], [5.654, 4.872, 13.2], [5.577, 2.482, 15.883], [2.636, 1.612, 16.879], [1.121, 2.177, 14.985], [6.338, 3.846, 14.003], [4.774, 6.434, 17.481], [2.573, 9.711, 13.934]]}, "structure_after_r2SCAN": {"cell_angstrom": [10.5, 10.5, 30.0], "elements": "O O O O Si O O Si Si Si O O Si O O O O Si Si O O O O O Si Si O Si O O O O O Si Si Si O Si Si Si Si O O O O O O Si O O O O O O O O O O Si Si Si O O Si O O Si O O O Si O O O Hf O O Hf O O O Hf O O Hf O Hf Hf O O O O Hf Hf Hf O O O Hf Hf O O O O O O O Hf Hf Hf Hf O O Hf Hf O O O O Hf O O Hf Hf O Hf O Hf O O O Hf O O O O O O Hf O O O O O O O O O O Sr P O P P P O O O O O O O P Sr O O O P O", "tags": "0100101111100111011011101001101010000000011100100110101000010000011011102121121212222122211211122112222222111111122211111211211212121212222212111111111111111111111111111", "positions_angstrom": [[6.782, 2.084, 7.428], [0.344, 8.631, 12.666], [2.41, 1.189, 8.225], [6.141, 0.869, 5.188], [1.476, 8.73, 13.719], [6.708, 7.78, 6.457], [8.697, 8.742, 10.736], [0.947, 2.581, 11.215], [0.07, 5.205, 9.723], [8.258, 10.218, 11.312], [2.332, 3.177, 11.826], [4.824, 8.987, 5.309], [7.979, 6.825, 6.875], [4.921, 2.113, 11.879], [4.644, 6.086, 9.874], [9.216, 6.097, 10.305], [10.348, 5.186, 8.11], [2.498, 0.385, 9.653], [8.411, 7.435, 9.804], [9.706, 1.882, 7.831], [1.374, 1.185, 10.52], [3.322, 9.919, 16.067], [0.067, 3.614, 10.323], [5.014, 4.557, 7.625], [5.346, 0.854, 10.92], [10.426, 5.354, 6.495], [1.465, 5.712, 6.043], [4.242, 7.786, 13.231], [2.107, 9.366, 9.276], [2.702, 5.34, 8.321], [1.266, 5.89, 10.459], [10.083, 3.88, 5.938], [4.976, 6.475, 13.932], [9.359, 0.531, 8.665], [7.016, 2.098, 5.815], [4.957, 0.007, 5.916], [5.346, 5.989, 5.367], [6.513, 0.741, 8.285], [1.21, 9.049, 7.949], [5.143, 7.518, 5.976], [9.977, 2.309, 6.284], [6.576, 10.371, 11.369], [0.128, 2.216, 12.604], [2.662, 7.607, 13.232], [9.336, 6.486, 5.999], [7.905, 10.429, 8.304], [3.9, 0.24, 10.471], [2.366, 6.455, 7.194], [0.948, 1.643, 5.949], [9.986, 4.366, 13.802], [5.99, 1.468, 9.596], [7.331, 5.355, 7.064], [1.13, 8.102, 15.191], [8.602, 1.874, 5.475], [4.038, 3.618, 9.927], [1.222, 7.476, 7.739], [6.362, 3.542, 5.415], [3.753, 7.246, 6.84], [2.174, 0.802, 6.629], [5.657, 6.785, 10.867], [5.979, 4.816, 6.345], [10.334, 9.829, 8.224], [5.356, 10.391, 7.514], [4.13, 4.898, 8.942], [1.809, 9.721, 6.601], [4.879, 7.88, 11.753], [3.895, 3.323, 11.51], [3.577, 0.885, 5.809], [9.095, 0.741, 10.297], [6.373, 5.764, 11.985], [8.802, 10.906, 14.418], [8.545, 7.534, 8.194], [7.554, 6.412, 22.73], [9.248, 2.704, 20.901], [2.302, 7.531, 23.026], [8.769, 8.415, 16.571], [1.381, 4.48, 16.664], [9.304, 2.279, 23.028], [7.6, 10.396, 18.918], [7.552, 8.938, 22.538], [5.653, 4.819, 20.439], [4.052, 4.947, 24.126], [4.044, 3.691, 22.543], [5.803, 8.904, 24.489], [2.302, 2.282, 23.028], [3.189, 10.126, 19.398], [5.805, 7.53, 23.021], [4.052, 10.196, 24.124], [2.305, 6.097, 24.556], [3.203, 3.972, 14.962], [9.497, 10.934, 17.476], [0.55, 8.937, 22.54], [7.476, 9.01, 20.368], [1.794, 5.848, 18.098], [4.044, 3.578, 20.304], [5.806, 6.096, 24.55], [0.551, 3.688, 22.545], [5.414, 10.897, 17.44], [3.356, 0.65, 17.705], [5.804, 2.28, 23.026], [9.304, 3.652, 24.498], [2.3, 8.904, 24.496], [5.803, 0.844, 24.553], [2.304, 0.846, 24.554], [4.052, 1.165, 22.734], [7.552, 3.688, 22.542], [7.171, 2.698, 18.711], [7.163, 9.444, 17.045], [7.488, 3.674, 20.387], [0.523, 3.429, 20.358], [4.137, 8.789, 20.412], [0.83, 7.76, 18.345], [0.528, 5.131, 19.471], [0.553, 10.193, 24.125], [7.554, 10.192, 24.123], [9.304, 0.842, 24.555], [5.519, 8.185, 16.52], [1.312, 10.554, 17.623], [5.942, 7.59, 20.891], [6.041, 1.179, 19.228], [5.709, 10.107, 20.577], [7.554, 1.163, 22.736], [0.06, 9.098, 16.49], [6.379, 6.266, 19.266], [9.302, 8.901, 24.492], [0.566, 8.491, 20.202], [4.509, 7.61, 18.746], [7.555, 4.946, 24.123], [5.806, 2.37, 20.938], [9.302, 6.095, 24.552], [4.229, 2.199, 18.839], [0.554, 4.944, 24.129], [2.294, 2.682, 20.913], [5.802, 3.655, 24.494], [2.338, 7.804, 20.879], [0.554, 1.161, 22.735], [0.555, 6.41, 22.736], [2.302, 3.655, 24.5], [9.305, 7.529, 23.023], [4.044, 8.94, 22.54], [3.169, 4.94, 19.148], [4.052, 6.414, 22.735], [8.05, 5.338, 19.565], [9.274, 7.964, 20.834], [3.291, 6.781, 16.772], [6.813, 7.322, 9.962], [5.567, 5.856, 17.418], [4.636, 9.141, 14.043], [7.251, 7.986, 18.69], [0.361, 6.297, 12.543], [0.127, 11.206, 18.419], [10.176, 10.284, 14.95], [10.254, 2.922, 13.941], [2.108, 3.422, 15.798], [3.696, 10.274, 14.629], [9.063, 2.088, 14.471], [4.355, 1.094, 14.492], [4.3, 4.594, 12.462], [0.031, 10.374, 19.742], [8.598, 10.535, 12.85], [7.528, 10.613, 15.376], [0.458, 2.149, 18.754], [5.528, 5.215, 13.186], [5.405, 2.829, 15.767], [2.677, 2.307, 16.685], [0.961, 2.664, 14.952], [6.27, 4.314, 14.08], [4.682, 7.132, 17.242], [2.376, 10.145, 13.797]]}, "run_times": ["melt and quench of 2 cells with the learned potential PET-MAD, 64 runs (169 atoms): 3,320 to 8,867 s each on 4 vCPUs (AMD EPYC).", "r²SCAN relaxation, 127 runs (169 atoms): 142 to 1,340 s each on 16 vCPUs (AMD EPYC, Intel Xeon).", "HSE06 single point, 4 runs (169 atoms): 420 to 1,516 s each on 16 vCPUs (AMD EPYC, Intel Xeon)."]}